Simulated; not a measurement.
{"formula": "PaNS", "space_group": "P4/nmm", "property": "refractive index and optical absorption", "method": {"name": "r²SCAN by independent particles, moved to HSE06's gap, without excitons, local fields, phonons or spin–orbit coupling", "program": "dft", "known_error": "In our tests on 54 crystals with direct gaps over 1.2 eV, it missed the refractive index measured below the gap by 3% on average, while Abbe numbers were about a quarter too high, and absorption near the edge was often only half the measured."}, "notes": ["The onsets share the error of HSE06's gap. In our three tests on gaps that end in an empty f level, HSE06 without spin–orbit coupling lay 0 to 1.1 eV above the measured optical gap.", "The remaining notes are on the crystal's structure and ground state.", "Few compounds of Pa have been made, so a missing competing phase is likelier than usual.", "The ground state's two gaps alone don't show whether spin–orbit coupling has inverted the bands.", "With spin–orbit coupling a gap in r²SCAN is usually too narrow, unless the bands are inverted, so it needn't be nearer the real one than the gap without."], "caution": "Some of these results are doubtful; see the notes after them.", "values": {"refractive_index_at_long_wavelengths": 3.52, "electronic_permittivity": 12.4, "refractive_index_at_589_nm": 4.11, "refractive_index_at_589_nm_by_polarisation": {"across c": 4.17, "along c": 4.03}, "birefringence_at_long_wavelengths": 0.216, "birefringence_at_589_nm": 0.145, "abbe_number": null, "onset_of_direct_absorption_at_1_per_μm_eV": 1.32, "onset_above_band_gap_eV": 0.67, "onset_of_direct_absorption_at_10_per_μm_eV": 1.82, "direct_absorption_at_589_nm_per_μm": 22, "efficiency_of_an_ideal_solar_cell_0.5_μm_thick_by_direct_absorption_percent": 12.4}, "structure": {"origin_choice": 2, "cell": {"a": 3.839, "c": 6.673}, "sites": [["Pa", "2c", 0.25, 0.25, 0.1854], ["N", "2a", 0.75, 0.25, 0], ["S", "2c", 0.25, 0.25, 0.6317]], "relaxed_in": "r²SCAN", "starting_structure": "a calculated one from the Open Quantum Materials Database"}, "ground_state": {"method": "r²SCAN", "program": "dft", "energy_above_hull_meV_per_atom": 0, "magnetic_order": "none"}, "notes_on_the_results": {"notes": ["Every transition is moved up by 0.41 eV, which makes the least direct gap 0.65 eV, as in HSE06. That is also its band gap.", "The transition across r²SCAN's least direct gap, at Γ, is forbidden or nearly so: its Kane energy 2|p|²/m is under 0.01 eV. The first transition at that point whose mean Kane energy is 1 eV or more lies 0.65 eV higher.", "Direct absorption that is under 1 per μm, but can still matter in a thick piece, begins at the least direct gap of 0.65 eV.", "Some polarisation reaches 1 per μm at 1.31 eV, and at 1.57 eV all of them do, a spread of 0.26 eV. By axis, it is first reached at 1.31 eV across c and 1.57 eV along c.", "Up to 8 eV, the mean ε₂, smoothed by 0.1 eV, has a peak of 16 at 3.6 eV.", "Light of 589 nm lies above the direct gap, so the index there is the real part of a complex one, which we haven't tested and which can change fast with the wavelength. The mean index doesn't rise from 656 nm to 486, where it is 4.34 and 3.86, so it has no Abbe number.", "Sunlight (AM1.5G) offers 61.1 mA/cm² above the band gap of 0.65 eV, of which a film 500 nm thick on a mirror, with no reflection at its front, absorbs 37.3. With only the radiative loss of a perfect absorber with that gap, a film's efficiency would be 12.4%. That is as uncertain as the absorption near the edge.", "The shift exceeds the gap that it corrects, so the strength of the absorption near the edge is uncertain. If p, d or f levels of Pa form a band edge, spin–orbit coupling mixes them, which can brighten a weak or forbidden transition, though not one that parity forbids, and can shrink the spread between polarisations. r²SCAN misplaces the f levels of Pa, so the transitions from or to them are unreliable.", "Spin–orbit coupling, which is left out, narrows the least direct gap by 0.17 eV, and may move the onsets by as much.", "Spin–orbit coupling may invert these bands, which would make this spectrum's edge false.", "The remaining notes are on the crystal's structure and ground state.", "In r²SCAN, a gap as narrow as this crystal's is often half the real one, or less."]}, "run_times": {"this_property": ["HSE06 single point with band energies, 2 runs (6 atoms, 144 k-points): 26 s (bands at 1 k-point) and 53 s (bands at 3 k-points) on 16 vCPUs (Intel Xeon).", "HSE06 single point (6 atoms, 144 k-points): 18 s on 16 vCPUs (Intel Xeon).", "r²SCAN single point with independent-particle optics (6 atoms, 384 k-points, 192-point k-mesh for the optics, 69 bands, k·p interpolation between the k-points): 27 s on 4 vCPUs (AMD EPYC).", "r²SCAN single point with independent-particle optics (6 atoms, 384 k-points, 1 k-point for the optics, 32 empty bands): 9 s on 4 vCPUs (AMD EPYC).", "Together these used 28 vCPU-minutes."]}}